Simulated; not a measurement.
{"series": "Core levels of the products of the adsorption of compounds of W on bare NiAl(110)", "what_changes": "the ligands", "about": "These values are gathered from the members' own records, and the series may have further members that aren't given here. A pair of members is compared in the methods that have both. The methods disagree on it if two put it in opposite orders, each by more than any stated margin, and it's otherwise too close to tell if one is within that margin. Signs are counted likewise. A percentage is null where the mean size is within the margin. Agreement between methods doesn't show that they're right.", "quantities": [{"quantity": "W 4f7/2 binding energy from the Fermi level, in eV", "methods_and_checks": ["Plane-wave PAW DFT in VASP 6.6.1, as the difference of total energies with and without a core hole, corrected on a surface for the hole's periodic images. Each functional takes the same structure, which r²SCAN+rVV10 in our DFT code relaxed, mostly from a learned potential's proposal. Each element's binding energies are tied to one measured line, so the functionals' agreement on their size shows little, and it's their changes between members that test them. The runs have a frozen core, and on our test molecules r²SCAN's 2p shifts of Al, Si, P and S were on average 6 to 7% larger than all-electron PySCF's, by up to 0.6 eV, and some metals' were off by as large a share or more. A small shift whose initial- and final-state parts nearly cancel can be off by a larger one. A member with unlike atoms of an element gives the sort that its note names. Unless the quantity names an element, that atom can be of another element from one member to the next, as the one that binds comes first. Outside metals each face has its own zero, its vacuum level, so a change of binding energy between faces includes that of their potentials, and spectra wouldn't show it as it stands. Members can differ in their site and coverage, and their own records have the known errors."], "members": [{"member": "WF6", "note": "4f7/2 of W in F5W, bonded to 5 F, and to Ni of the surface; its sort is unchecked against measurements", "r²SCAN": 33.51, "RPBE": 33.44, "PBEsol": 33.44}, {"member": "WCl6", "note": "4f7/2 of W in Cl4W, bonded to 4 Cl, and to Ni and Al of the surface; its sort is unchecked against measurements", "r²SCAN": 31.88, "RPBE": 31.91, "PBEsol": 31.92}, {"member": "W(CO)6", "note": "4f7/2 of W in C5O5W, bonded to 5 C, and to Al and Ni of the surface; its sort is unchecked against measurements", "r²SCAN": 31.34, "RPBE": 31.36, "PBEsol": 31.33}], "agreement": {"margin": 0.1, "all methods": {"on_each_member's_sign": {"agree": 3, "disagree": 0}, "on_each_pair's_order": {"agree": 3, "disagree": 0}}, "RPBE against r²SCAN": {"on_each_member's_sign": {"agree": 3, "disagree": 0}, "on_each_pair's_order": {"agree": 3, "disagree": 0}, "mean_difference": -0.00667, "mean_absolute_difference_as_percent_of_the_mean_size": 0.1, "mean_absolute_difference_in_changes_between_members_as_percent_of_their_mean_size": 4.6}, "PBEsol against r²SCAN": {"on_each_member's_sign": {"agree": 3, "disagree": 0}, "on_each_pair's_order": {"agree": 3, "disagree": 0}, "mean_difference": -0.0133, "mean_absolute_difference_as_percent_of_the_mean_size": 0.1, "mean_absolute_difference_in_changes_between_members_as_percent_of_their_mean_size": 5.1}}}, {"quantity": "shift of the named atom's line from the free molecule's, in eV", "methods_and_checks": ["Plane-wave PAW DFT in VASP 6.6.1, as the difference of total energies with and without a core hole, corrected on a surface for the hole's periodic images. Each functional takes the same structure, which r²SCAN+rVV10 in our DFT code relaxed, mostly from a learned potential's proposal. Each element's binding energies are tied to one measured line, so the functionals' agreement on their size shows little, and it's their changes between members that test them. The runs have a frozen core, and on our test molecules r²SCAN's 2p shifts of Al, Si, P and S were on average 6 to 7% larger than all-electron PySCF's, by up to 0.6 eV, and some metals' were off by as large a share or more. A small shift whose initial- and final-state parts nearly cancel can be off by a larger one. A member with unlike atoms of an element gives the sort that its note names. Unless the quantity names an element, that atom can be of another element from one member to the next, as the one that binds comes first. Outside metals each face has its own zero, its vacuum level, so a change of binding energy between faces includes that of their potentials, and spectra wouldn't show it as it stands. Members can differ in their site and coverage, and their own records have the known errors."], "members": [{"member": "WF6", "note": "4f7/2 of W in F5W, bonded to 5 F, and to Ni of the surface; counted from free WF6's W bonded to 6 F; its sort is unchecked against measurements", "r²SCAN": -7.53, "RPBE": -7.12, "PBEsol": -6.93}, {"member": "WCl6", "note": "4f7/2 of W in Cl4W, bonded to 4 Cl, and to Ni and Al of the surface; counted from free WCl6's W bonded to 6 Cl; its sort is unchecked against measurements", "r²SCAN": -6.47, "RPBE": -6.12, "PBEsol": -5.89}], "agreement": {"margin": 0.1, "all methods": {"on_each_member's_sign": {"agree": 2, "disagree": 0}, "on_each_pair's_order": {"agree": 1, "disagree": 0}}, "RPBE against r²SCAN": {"on_each_member's_sign": {"agree": 2, "disagree": 0}, "on_each_pair's_order": {"agree": 1, "disagree": 0}, "mean_difference": 0.38, "mean_absolute_difference_as_percent_of_the_mean_size": 5.4, "mean_absolute_difference_in_changes_between_members_as_percent_of_their_mean_size": 5.7}, "PBEsol against r²SCAN": {"on_each_member's_sign": {"agree": 2, "disagree": 0}, "on_each_pair's_order": {"agree": 1, "disagree": 0}, "mean_difference": 0.59, "mean_absolute_difference_as_percent_of_the_mean_size": 8.4, "mean_absolute_difference_in_changes_between_members_as_percent_of_their_mean_size": 1.9}}}, {"quantity": "shift from the substrate's own line, of a surface atom that the species has changed, in eV", "methods_and_checks": ["Plane-wave PAW DFT in VASP 6.6.1, as the difference of total energies with and without a core hole, corrected on a surface for the hole's periodic images. Each functional takes the same structure, which r²SCAN+rVV10 in our DFT code relaxed, mostly from a learned potential's proposal. Each element's binding energies are tied to one measured line, so the functionals' agreement on their size shows little, and it's their changes between members that test them. The runs have a frozen core, and on our test molecules r²SCAN's 2p shifts of Al, Si, P and S were on average 6 to 7% larger than all-electron PySCF's, by up to 0.6 eV, and some metals' were off by as large a share or more. A small shift whose initial- and final-state parts nearly cancel can be off by a larger one. A member with unlike atoms of an element gives the sort that its note names. Unless the quantity names an element, that atom can be of another element from one member to the next, as the one that binds comes first. Outside metals each face has its own zero, its vacuum level, so a change of binding energy between faces includes that of their potentials, and spectra wouldn't show it as it stands. Members can differ in their site and coverage, and their own records have the known errors."], "members": [{"member": "WF6", "note": "2p3/2 of surface Al bonded to 6 Ni and 4 Al, and to F of the species; its sort is unchecked against measurements", "r²SCAN": 0.42, "RPBE": 0.41, "PBEsol": 0.4}, {"member": "WCl6", "note": "2p3/2 of surface Al bonded to 6 Ni and 4 Al, and to Cl of the species; its sort is unchecked against measurements", "r²SCAN": 0.46, "RPBE": 0.43, "PBEsol": 0.44}, {"member": "W(CO)6", "note": "2p3/2 of surface Ni bonded to 6 Al and 4 Ni, and to C of the species; the mean of 1 at 0.34 and 1 at 0.86 in r²SCAN; its sort is unchecked against measurements", "r²SCAN": 0.6, "RPBE": 0.56, "PBEsol": 0.54}], "agreement": {"margin": 0.1, "all methods": {"on_each_member's_sign": {"agree": 3, "disagree": 0}, "on_each_pair's_order": {"agree": 1, "disagree": 0, "too_close_to_tell": 2}}, "RPBE against r²SCAN": {"on_each_member's_sign": {"agree": 3, "disagree": 0}, "on_each_pair's_order": {"agree": 2, "disagree": 0, "too_close_to_tell": 1}, "mean_difference": -0.0267, "mean_absolute_difference_as_percent_of_the_mean_size": 5.4, "mean_absolute_difference_in_changes_between_members_as_percent_of_their_mean_size": 16.7}, "PBEsol against r²SCAN": {"on_each_member's_sign": {"agree": 3, "disagree": 0}, "on_each_pair's_order": {"agree": 1, "disagree": 0, "too_close_to_tell": 2}, "mean_difference": -0.0333, "mean_absolute_difference_as_percent_of_the_mean_size": 6.8, "mean_absolute_difference_in_changes_between_members_as_percent_of_their_mean_size": 22.2}}}]}